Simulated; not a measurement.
{"formula": "TlMnF3", "space_group": "Pm-3m", "property": "effective masses", "method": {"name": "r²SCAN+U without spin–orbit coupling or phonons, as the bare bands' conductivity masses, averaged over each edge's carriers at 300 K", "program": "The DFT code and BoltzTraP2 26.3.1"}, "notes": ["The distance to the next band is the least at one k-point, among the states within 0.1 eV of the edge.", "Spin–orbit coupling on its heavy atoms can change the masses markedly.", "The moments are held in their order, which a real crystal may have lost at 300 K. Another order, even of nearly the same energy, can halve or double a heavy mass.", "These masses can depend strongly on the U, and with the same U two codes differed by a quarter in one of our tests. Real carriers in such a crystal may hop as small polarons, which are left out.", "The remaining notes are on the crystal's structure and ground state.", "In our tests on five chlorides and bromides, the gap in r²SCAN with a U was up to 1.5 eV too narrow. We have tested no fluoride, whose gap may be several eV too narrow.", "With spin–orbit coupling a gap in r²SCAN+U is usually too narrow, so it needn't be nearer the real one than the gap without.", "r²SCAN+U can choose the wrong magnetic order, or give one to a crystal that really has none."], "caution": "Some of these results are doubtful; see the notes after them.", "structure": {"cell": {"a": 4.242}, "sites": [["Tl", "1a", 0, 0, 0], ["Mn", "1b", 0.5, 0.5, 0.5], ["F", "3c", 0, 0.5, 0.5]], "relaxed_in": "r²SCAN+U (U = 1.7 eV on Mn)", "starting_structure": "a calculated one from the Materials Project"}, "values": {"electron_mass_mₑ": 0.49, "electron_density_of_states_mass_mₑ": 1.1, "effective_density_of_conduction_states_at_300_K_per_cm3": 3e+19, "distance_to_the_next_conduction_band_of_its_spin_eV": 1.16, "hole_mass_mₑ": 12, "hole_density_of_states_mass_mₑ": 37, "effective_density_of_valence_states_at_300_K_per_cm3": 5.5e+21, "distance_to_the_next_valence_band_of_its_spin_eV": 0.0}, "ground_state": {"method": "r²SCAN+U", "program": "dft", "energy_above_hull_meV_per_atom": 0, "magnetic_order": "antiferromagnetic"}, "notes_on_the_results": {"notes": ["Two bands of one spin meet at the valence top, to within 5 meV.", "The magnetic cell is twice as large as the crystal's primitive cell. That folds the bands, so the next band can be the same one, brought from another wavevector."], "on_the_method": {"known_error": "We have no test on magnets or on bands as narrow as its holes', whose masses depend strongly on the functional and the U, and whose real carriers often hop as small polarons."}}, "run_times": {"this_property": ["r²SCAN+U single point with band energies, 2 runs (10 atoms, 6×6×6 k-mesh, spin-polarised): 6 s (bands at 1 k-point) and 9 s (bands at 20 k-points) on 4 vCPUs (Intel Xeon).", "r²SCAN+U single point with band energies, 5 runs (10 atoms, 6×6×6 k-mesh, spin-polarised): from 6 s (bands at 91 k-points) to 17 s (bands at 320 k-points) on 16 vCPUs (AMD EPYC), summing to 54 s.", "BoltzTraP2, band interpolation and Boltzmann transport (10 atoms, 6 bands, 311 irreducible k-points): 19 s on 4 vCPUs (Intel Xeon).", "Together these used 17 vCPU-minutes."]}}